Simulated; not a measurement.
{"material": "amorphous SiO₂/largely crystalline HfO₂ with an oxide layer of 50% Nd and 50% P", "family": "dipole layers between amorphous silica and largely crystalline hafnia", "design": {"dopant": "Nd", "codopant": "P", "share": 50}, "added_cations_1e14_per_cm2": {"Nd": 3.63, "P": 3.63}, "method": "Learned potentials made this structure. NEP89 quenched the two films, and PET-MAD relaxed them, and then, with every mass set to 25 u, melted the middle of the stack at 5000 K, held it at 3200 K for 4.5 ps, cooled it to 1400 K in 9 ps and then to 100 K, and relaxed it. r²SCAN in our DFT code at 500 eV (PAW, Γ point, dipole correction) then relaxed it for up to 12 steps, towards 0.12 eV/Å. Atoms tagged 0 stayed where the potentials put them, and those tagged 2 moved as one body. The undoped stacks' and crystalline oxides' values were calculated beforehand in our DFT code, with the same PAW files. A threshold shift is the vacuum step of a blank, which is the same stack with a layer of HfO₂, less this stack's. The learned potential is poor for open 4f shells, so it melted La in place of Nd, and only the DFT relaxation tells the two apart. There Nd is trivalent, with its 4f electrons held in the core, so their levels are left out of the gap. In trials with P alone, no chain of bonds joined the silica to the hafnia in 3 of 16 cells. The shift of such a cell is that of two separate faces with the oxide between them, and not of a bonded gate stack.", "check_against_measurements": "This method missed its check: for six elements, differences between mean shifts were 0.32 V off, where 0.25 was allowed and predicting no change gives 0.44. That supports a large change's direction, and not its size. The other quantities are unchecked. No measured shift was compared for Nd. No measured shift was compared for P.", "limits": "There is no silicon channel, gate metal or fixed charge, and the layer was put at the interface by hand. The potentials have no explicit long-range electrostatics. PET-MAD's energies favour large dipoles more than r²SCAN's do, so it probably exaggerates differences between layers. The slab's free faces can set its gap. The melt's height is fixed by an assumed volume for each oxide, which the added thickness mostly repeats.", "note": "This is one small glass. Its step scatters from glass to glass by 0.6 to 1.2 V, depending on the layer, so only the mean of many is a prediction. A state's shares are as our DFT code divides it among the atoms, and another division would give other shares.", "caution": "Some of these results are doubtful; see the notes after them.", "zero_of_the_shifts": "The blank only adds HfO₂ to HfO₂, which should shift nothing, yet its vacuum step lies 0.26 ± 0.05 V from that of the stack with no layer, for an unknown cause. So the zero of these shifts is unsure by about that much, and those from the blank were mostly more negative than the measured ones.", "threshold_shift_of_all_cells_V": {"mean": -0.519, "standard_error": 0.081, "cells": 128, "mean_from_the_stack_with_no_layer": -0.254}, "r2SCAN": {"vacuum_step_hafnia_less_silica_eV": -1.283, "slab_gap_eV": 4.068, "highest_filled_state_shares": {"Si": 0.0, "O": 0.95, "Hf": 0.04, "Nd": 0.01, "P": 0.0}, "lowest_empty_state_shares": {"Si": 0.0, "O": 0.42, "Hf": 0.58, "Nd": 0.0, "P": 0.0}, "threshold_shift_V": -0.411, "largest_force_left_eV_per_angstrom": 0.35, "dopants": {"Nd": {"effective_coordination_number": 4.62, "oxygen_bond_angstrom": 2.347, "share_of_its_oxygens_on_Si": 0.58, "share_of_its_oxygens_on_Hf": 0.42}, "P": {"effective_coordination_number": 3.79, "oxygen_bond_angstrom": 1.531, "share_of_its_oxygens_on_Si": 0.4, "share_of_its_oxygens_on_Hf": 0.27}}, "Si_O_Si_bridges": 41, "oxygens_on_one_Si": 15, "O_O_bonds": 0}, "structure_from_the_learned_potentials": {"cell_angstrom": [10.5, 10.5, 30.0], "elements": "Si O O O O O Si O O O O O Si Si O Si O O O Si O O O Si O Si Si Si O O Si Si O Si Si Si O O O Si Si O Si O O Si O O O O O Si O Si O O O O Si O Si O Si O O O O O O O O O O O O O O O Hf Hf O O O O O Hf Hf Hf Hf O O O O O O O Hf O Hf Hf O Hf O Hf Hf O O O O O Hf O O O O O O Hf O O O Hf O O Hf Hf O Hf O O Hf O Hf Hf O Hf O O O O O O Hf Hf O O Nd O O Nd P O O O Nd O O Nd O P O O P O O O O P", "tags": "110111110011111110000100100001110110001000001000001010101010001011100111111222121221212111212211212222212221112112122112121111122212212211122211111111111111111111111111", "positions_angstrom": [[9.208, 2.58, 11.698], [1.687, 8.281, 11.772], [5.498, 1.942, 7.832], [6.373, 8.955, 13.239], [4.06, 10.095, 13.828], [5.128, 6.112, 9.701], [3.606, 5.617, 9.497], [1.212, 3.134, 14.013], [8.62, 5.064, 6.733], [3.021, 6.167, 8.039], [2.729, 9.525, 9.974], [6.241, 1.078, 13.167], [5.484, 10.227, 12.914], [6.399, 2.664, 12.691], [4.337, 7.553, 12.511], [2.663, 5.924, 14.941], [6.735, 6.848, 11.678], [2.45, 4.68, 5.83], [6.457, 4.384, 8.062], [3.416, 8.642, 6.294], [3.221, 0.674, 7.472], [7.83, 6.017, 9.423], [1.993, 8.897, 7.09], [6.089, 3.212, 7.01], [3.458, 2.448, 16.512], [8.752, 9.887, 7.355], [2.376, 6.126, 6.524], [6.188, 8.374, 7.845], [5.011, 3.895, 6.007], [3.722, 1.468, 9.921], [2.83, 7.146, 12.123], [3.509, 0.165, 10.82], [9.232, 0.253, 6.055], [6.54, 6.807, 10.083], [2.432, 3.031, 15.308], [0.744, 7.982, 7.616], [3.233, 3.182, 7.825], [9.786, 8.64, 7.527], [2.786, 6.284, 10.779], [7.53, 5.58, 7.849], [8.826, 3.444, 6.634], [0.48, 1.343, 7.673], [0.002, 1.269, 6.113], [3.533, 9.895, 5.263], [3.208, 4.394, 14.781], [3.462, 3.5, 6.226], [7.404, 2.807, 6.162], [4.726, 8.61, 7.227], [8.807, 0.345, 8.674], [3.287, 2.171, 5.319], [6.259, 6.596, 14.28], [3.953, 1.818, 8.374], [9.516, 1.782, 13.125], [2.821, 0.724, 5.866], [9.906, 3.957, 12.35], [9.991, 2.781, 5.706], [4.987, 3.168, 12.127], [9.069, 2.975, 8.176], [5.93, 7.414, 12.955], [6.768, 6.92, 7.427], [9.789, 1.638, 8.733], [0.836, 6.633, 6.686], [10.08, 3.181, 13.871], [7.237, 9.408, 7.181], [4.897, 10.149, 11.395], [9.965, 2.076, 10.325], [7.589, 2.685, 11.54], [3.229, 7.18, 5.613], [1.272, 0.677, 5.352], [1.052, 7.818, 9.267], [4.716, 10.144, 18.347], [6.347, 8.332, 9.467], [9.363, 7.238, 19.082], [0.809, 5.073, 20.845], [8.243, 2.331, 21.027], [10.109, 5.39, 24.688], [2.052, 5.395, 24.727], [7.62, 3.647, 22.919], [2.228, 3.714, 20.643], [0.904, 0.14, 24.307], [6.26, 0.643, 20.423], [10.146, 3.639, 22.73], [2.053, 8.889, 24.727], [9.507, 0.334, 19.53], [4.853, 5.401, 24.668], [4.233, 0.158, 20.276], [3.484, 8.894, 23.192], [9.746, 3.641, 20.453], [4.896, 4.476, 18.419], [3.916, 8.789, 20.932], [4.855, 1.901, 24.67], [1.344, 6.661, 18.788], [10.146, 7.141, 22.731], [4.895, 7.146, 22.71], [4.002, 2.069, 21.071], [5.494, 8.692, 16.521], [8.737, 5.397, 23.215], [5.535, 4.624, 16.576], [8.736, 1.897, 23.214], [0.904, 7.142, 24.309], [7.622, 7.149, 22.919], [6.145, 0.149, 24.302], [4.854, 8.898, 24.666], [0.198, 7.095, 20.513], [0.905, 3.641, 24.309], [2.366, 0.141, 22.909], [4.894, 3.644, 22.714], [6.598, 7.782, 20.101], [0.905, 2.178, 21.153], [3.519, 5.36, 21.088], [6.146, 3.648, 24.302], [6.017, 2.847, 18.856], [7.209, 9.664, 18.041], [7.294, 5.399, 24.731], [8.729, 4.314, 18.799], [2.368, 3.644, 22.912], [10.109, 8.897, 24.686], [7.762, 6.164, 19.378], [7.304, 6.357, 17.439], [2.055, 1.89, 24.726], [6.059, 0.678, 16.428], [6.146, 7.149, 24.299], [6.017, 5.034, 20.148], [1.589, 10.376, 14.299], [4.816, 6.955, 20.522], [5.793, 6.658, 16.197], [1.161, 8.809, 20.66], [3.485, 1.894, 23.195], [7.296, 1.9, 24.737], [7.618, 0.15, 22.92], [6.24, 2.766, 20.776], [7.293, 8.9, 24.732], [3.484, 5.396, 23.194], [2.093, 2.046, 17.903], [2.365, 7.144, 22.907], [8.736, 8.9, 23.213], [8.939, 8.841, 21.188], [3.229, 3.522, 18.897], [2.331, 0.609, 19.51], [4.893, 0.147, 22.713], [10.113, 1.891, 24.683], [10.144, 0.137, 22.728], [7.811, 9.847, 19.941], [0.545, 0.182, 20.714], [3.393, 4.118, 9.954], [0.729, 3.282, 18.962], [2.434, 7.948, 17.488], [9.331, 3.706, 15.2], [1.213, 3.186, 16.438], [2.889, 3.71, 12.061], [0.704, 10.24, 15.825], [10.004, 0.571, 15.687], [6.794, 3.391, 14.055], [0.678, 8.746, 15.989], [10.419, 4.999, 17.253], [3.78, 6.87, 15.611], [2.585, 0.69, 12.121], [7.16, 2.797, 16.069], [1.427, 6.095, 15.923], [5.888, 9.961, 17.301], [0.246, 9.914, 10.48], [3.194, 1.877, 14.175], [1.298, 8.92, 10.362], [1.767, 0.256, 16.834], [2.3, 6.235, 13.346], [8.794, 5.41, 21.104], [4.432, 6.524, 18.523], [2.82, 0.498, 13.68]]}, "structure_after_r2SCAN": {"cell_angstrom": [10.5, 10.5, 30.0], "elements": "Si O O O O O Si O O O O O Si Si O Si O O O Si O O O Si O Si Si Si O O Si Si O Si Si Si O O O Si Si O Si O O Si O O O O O Si O Si O O O O Si O Si O Si O O O O O O O O O O O O O O O Hf Hf O O O O O Hf Hf Hf Hf O O O O O O O Hf O Hf Hf O Hf O Hf Hf O O O O O Hf O O O O O O Hf O O O Hf O O Hf Hf O Hf O O Hf O Hf Hf O Hf O O O O O O Hf Hf O O Nd O O Nd P O O O Nd O O Nd O P O O P O O O O P", "tags": "110111110011111110000100100001110110001000001000001010101010001011100111111222121221212111212211212222212221112112122112121111122212212211122211111111111111111111111111", "positions_angstrom": [[9.361, 2.689, 11.608], [1.689, 8.294, 11.768], [5.498, 1.942, 7.832], [6.644, 9.018, 13.028], [4.533, 10.296, 13.773], [5.158, 5.956, 9.624], [3.586, 5.613, 9.484], [1.41, 2.997, 13.92], [8.62, 5.064, 6.733], [3.021, 6.167, 8.039], [2.897, 9.423, 9.983], [6.584, 1.22, 12.818], [5.836, 10.35, 12.7], [6.559, 2.852, 12.462], [4.388, 7.813, 12.539], [2.805, 5.969, 14.914], [6.658, 6.778, 11.654], [2.45, 4.68, 5.83], [6.457, 4.384, 8.062], [3.416, 8.642, 6.294], [3.221, 0.674, 7.472], [7.844, 6.014, 9.413], [1.993, 8.897, 7.09], [6.089, 3.212, 7.01], [3.653, 2.178, 16.256], [8.752, 9.887, 7.355], [2.376, 6.126, 6.524], [6.188, 8.374, 7.845], [5.011, 3.895, 6.007], [3.719, 1.463, 9.91], [2.938, 7.268, 12.108], [3.661, 0.122, 10.773], [9.232, 0.253, 6.055], [6.509, 6.74, 10.058], [2.679, 2.971, 15.155], [0.744, 7.982, 7.616], [3.233, 3.182, 7.825], [9.786, 8.64, 7.527], [2.975, 6.45, 10.758], [7.53, 5.58, 7.849], [8.826, 3.444, 6.634], [0.48, 1.343, 7.673], [0.002, 1.269, 6.113], [3.533, 9.895, 5.263], [3.353, 4.43, 14.754], [3.462, 3.5, 6.226], [7.404, 2.807, 6.162], [4.726, 8.61, 7.227], [8.807, 0.345, 8.674], [3.287, 2.171, 5.319], [6.237, 6.721, 14.257], [3.953, 1.818, 8.374], [9.579, 1.794, 12.993], [2.821, 0.724, 5.866], [10.176, 3.963, 12.325], [9.991, 2.781, 5.706], [5.144, 3.313, 11.88], [9.069, 2.975, 8.176], [5.994, 7.53, 12.91], [6.768, 6.92, 7.427], [9.789, 1.638, 8.733], [0.836, 6.633, 6.686], [10.27, 3.08, 13.789], [7.237, 9.408, 7.181], [5.123, 10.222, 11.238], [10.088, 2.104, 10.272], [7.788, 2.986, 11.363], [3.229, 7.18, 5.613], [1.272, 0.677, 5.352], [1.078, 7.829, 9.266], [5.228, 10.336, 18.104], [6.286, 8.276, 9.467], [9.467, 7.816, 18.965], [1.377, 5.184, 20.69], [8.892, 2.391, 20.845], [10.781, 5.496, 24.509], [2.724, 5.502, 24.548], [8.292, 3.754, 22.74], [2.716, 3.802, 20.52], [1.576, 0.247, 24.129], [6.9, 0.588, 20.124], [10.818, 3.746, 22.552], [2.725, 8.996, 24.548], [10.105, 0.36, 19.212], [5.526, 5.508, 24.49], [4.781, 0.207, 20.033], [4.156, 9.001, 23.014], [10.265, 3.788, 20.247], [5.274, 4.618, 18.45], [4.405, 8.922, 20.824], [5.527, 2.008, 24.492], [1.102, 6.462, 18.465], [10.818, 7.248, 22.552], [5.567, 7.253, 22.532], [4.693, 2.098, 20.876], [5.899, 8.836, 16.288], [9.409, 5.504, 23.036], [5.686, 4.7, 16.554], [9.409, 2.004, 23.036], [1.576, 7.249, 24.131], [8.294, 7.256, 22.741], [6.817, 0.256, 24.124], [5.526, 9.006, 24.488], [0.497, 7.209, 20.279], [1.578, 3.748, 24.131], [3.038, 0.248, 22.73], [5.566, 3.751, 22.536], [7.056, 8.005, 19.932], [1.44, 2.211, 20.896], [4.101, 5.419, 20.865], [6.819, 3.755, 24.123], [6.529, 3.024, 18.72], [7.695, 9.85, 17.678], [7.966, 5.506, 24.553], [9.108, 4.471, 18.668], [3.041, 3.751, 22.734], [10.781, 9.004, 24.508], [8.17, 6.277, 19.134], [7.549, 6.419, 17.27], [2.728, 1.998, 24.548], [6.445, 0.825, 16.108], [6.819, 7.256, 24.12], [6.517, 5.388, 19.952], [2.155, 10.49, 14.485], [5.311, 7.119, 20.346], [5.893, 6.797, 16.202], [1.7, 8.76, 19.881], [4.158, 2.001, 23.016], [7.969, 2.007, 24.558], [8.29, 0.258, 22.742], [6.859, 2.528, 20.548], [7.966, 9.007, 24.554], [4.157, 5.503, 23.016], [2.443, 2.03, 17.813], [3.038, 7.251, 22.729], [9.408, 9.007, 23.035], [9.803, 9.055, 21.03], [3.647, 3.523, 18.725], [2.89, 0.66, 19.385], [5.565, 0.254, 22.535], [10.786, 1.998, 24.505], [10.817, 0.244, 22.549], [8.508, 9.616, 19.512], [1.033, 0.136, 20.473], [3.121, 4.178, 9.962], [1.088, 3.376, 18.755], [2.301, 7.947, 17.425], [9.508, 3.618, 15.115], [1.533, 3.148, 16.33], [3.045, 3.872, 12.118], [0.968, 10.318, 15.767], [10.383, 0.745, 15.455], [6.873, 3.55, 13.863], [0.835, 8.823, 15.794], [10.646, 4.792, 16.96], [3.846, 6.94, 15.673], [2.788, 0.509, 12.131], [7.237, 2.979, 15.881], [1.479, 6.158, 15.749], [6.337, 10.119, 17.015], [0.444, 10.031, 10.381], [3.532, 2.048, 13.867], [1.403, 8.939, 10.336], [1.84, 0.164, 17.002], [2.525, 6.239, 13.291], [9.404, 5.671, 20.861], [4.762, 6.7, 18.363], [3.231, 0.582, 13.624]]}, "notes_on_the_results": {"known_limit": "Where our DFT code holds a lanthanide's 4f shell in the core, it uses pslibrary's PAW files with an added f projector. That projector was set by agreement with VASP, so a repeat in VASP isn't wholly independent. "}, "run_times": ["melt and quench of 2 cells with the learned potential PET-MAD, 64 runs (168 atoms): 2,090 to 5,038 s each on 4 vCPUs (AMD EPYC, Intel Xeon).", "r²SCAN relaxation in our DFT code, 128 runs (168 atoms): 156 to 801 s each on 16 vCPUs (AMD EPYC, Intel Xeon).", "HSE06 single point in our DFT code, 4 runs (168 atoms): 459 to 855 s each on 16 vCPUs (AMD EPYC, Intel Xeon)."]}